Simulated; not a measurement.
{"formula": "(NH4)2CrO4", "space_group": "C2/m", "property": "Bader charges", "method": {"name": "r²SCAN+rVV10, with Bader's analysis of the density", "program": "our DFT code", "known_error": "In our tests on over 100 crystals, our DFT code's and VASP's mean charges of an element differed by 0.01 e in the median, and by about 0.3 e at most, in perchlorates, where our DFT code's match a calculation with all the electrons."}, "notes": ["A Bader charge is not an oxidation state: in a salt it's usually smaller, and in an alloy it also counts how the atoms share the space.", "Our own script averages the atoms' charges, and gives any maximum of the density on a bond between two like atoms of a non-metal or metalloid to those atoms.", "The remaining notes are on the crystal's structure and ground state.", "In a chromate or an alkali metal's vanadate, the gap in r²SCAN+rVV10 can be too wide, as four were by 15 to 23% in our tests."], "structure": {"cell": {"a": 12.106, "b": 6.208, "c": 7.483, "beta": 115.29}, "sites": [["N", "4i", 0.0031, 0, 0.2484], ["N", "4i", 0.3322, 0, 0.2646], ["H", "4i", 0.0718, 0, 0.7184], ["H", "4i", 0.0823, 0, 0.3793], ["H", "4i", 0.3555, 0, 0.4152], ["H", "4i", 0.4119, 0, 0.2461], ["H", "8j", -0.0009, 0.1342, 0.1657], ["H", "8j", 0.221, 0.368, 0.8027], ["Cr", "4i", 0.3342, 0, 0.7886], ["O", "4i", 0.1888, 0, 0.6296], ["O", "4i", 0.4222, 0, 0.6714], ["O", "8j", 0.1383, 0.2845, 0.0733]], "relaxed_in": "r²SCAN+rVV10", "starting_structure": "a measured one from the Crystallography Open Database"}, "values": {"mean_charges_e": {"N": -1.2, "H": 0.51, "Cr": 2.18, "O": -0.96}, "mean_basin_volumes_Å3": {"N": 15.7, "H": 2.4, "Cr": 7.3, "O": 17.1}}, "ground_state": {"method": "r²SCAN+rVV10", "program": "our DFT code", "energy_above_hull_meV_per_atom": 95, "magnetic_order": "none"}, "run_times": {"this_property": ["Our DFT code, r²SCAN+rVV10 single point with Bader charges (30 atoms, 180 k-points): 16 s on 16 vCPUs (Intel Xeon)."]}}